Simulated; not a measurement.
{"formula": "SrPdCr2O8", "space_group": "P-3", "property": "orbital make-up of the electronic states", "method": {"name": "r²SCAN, with Löwdin's projections of the states", "program": "our DFT code", "known_error": "In our tests on 61 crystals, our DFT code and VASP agreed within 0.05 eV on a centre and 1 point on a share nine times in ten, but another choice of orbitals often changes a share by 10 to 60% of itself, and typically moves a centre by 0.1 eV, or by 0.3 for an early metal's d and 0.7 for a metal's p."}, "notes": ["Our DFT code projects the states on free atoms' orbitals, made orthogonal by Löwdin's method, and our own script averages over energy, so counts and shares are approximate.", "A shell's centre is the mean energy of the middle 80% of its filled states, over all its element's atoms, and its marks are the means around their 10% and 90% points. Its count includes its share of the bonds, so a formally empty shell has one too.", "What a shell has below the lowest energy that is counted, as in the 2s bands of N, O and F, is left out, so its count can be short.", "Energies are from the valence-band top, and states are counted down to −12 eV. A shell may have gaps between its marks, so its centre is a mean and needn't be a level. Weight in a distant band can pull a mark far out, and the centre too.", "The shares of the highest filled and the lowest empty state are means over any states that are degenerate with them. Those within 0.3 eV can differ, since a flatter band nearby can outweigh that state.", "The rest of the states lies in shells that aren't named, such as most elements' outer s, or in no orbital, as between the atoms. Most metals' empty p shells aren't projected on, so their neighbours' counts and shares take in part of that weight.", "The empty d shell of Sr is projected on for the shares, and not for the counts.", "The d shell of Sr is wide enough to take in part of the neighbours' states, so its weight in the filled states can be too high.", "The remaining notes are on the crystal's structure and ground state.", "r²SCAN can choose the wrong magnetic order, or give one to a crystal that really has none."], "caution": "The crystal's structure or ground state is in some doubt; see the notes after the results.", "values": {"filled_shells": {"Pd 4d": {"electrons_per_atom": 8.2, "centre_eV": -2.5, "lower_mark_eV": -5.8, "upper_mark_eV": -0.5}, "Cr 3d": {"electrons_per_atom": 3.9, "centre_eV": -4.79, "lower_mark_eV": -5.9, "upper_mark_eV": -2.7}, "O 2p": {"electrons_per_atom": 4.7, "centre_eV": -3.44, "lower_mark_eV": -5.6, "upper_mark_eV": -1.5}}, "shares_within_0.3_eV_of_the_valence_band_top_percent": {"O 2p": 42, "Pd 4d": 40, "Cr 3d": 11, "the rest": 8}, "shares_within_0.3_eV_of_the_conduction_band_bottom_percent": {"Pd 4d": 41, "Cr 3d": 27, "O 2p": 24, "the rest": 8}, "shares_of_the_highest_filled_state_percent": {"O 2p": 46, "Pd 4d": 41, "Cr 3d": 6, "the rest": 7}, "shares_of_the_lowest_empty_state_percent": {"Pd 4d": 39, "Cr 3d": 30, "O 2p": 22, "the rest": 8}, "other_spins_edge_below_the_valence_band_top_eV": 0.62, "other_spins_edge_above_the_conduction_band_bottom_eV": 0.51, "top_and_bottom_have_opposite_spins": true}, "structure": {"cell": {"a": 5.335, "c": 7.07}, "sites": [["Sr", "1a", 0, 0, 0], ["Pd", "1b", 0, 0, 0.5], ["Cr", "2d", "1/3", "2/3", 0.2311], ["O", "2d", "1/3", "2/3", 1.0019], ["O", "6g", 0.0964, 0.3356, 0.3013]], "relaxed_in": "r²SCAN", "starting_structure": "a calculated one from the Alexandria database"}, "ground_state": {"method": "r²SCAN", "program": "our DFT code", "energy_above_hull_meV_per_atom": 65, "magnetic_order": "ferromagnetic", "kind_of_order_is_decided_in_this_method": false}, "notes_on_the_results": {"notes": ["The remaining notes are on the crystal's structure and ground state.", "The magnetic order is undecided, since the lowest states are too close to rank with confidence.", "The gap depends on the order: in r²SCAN and on the same k-points, another state, with opposed spins and no net moment, has a gap that is 0.05 eV wider.", "Without a U, the gap in r²SCAN of a compound with moments on an open d shell can be several times too narrow."]}, "run_times": {"this_property": ["Our DFT code, r²SCAN single point with density of states, 2 runs (12 atoms, 144 k-points, 1,152-point k-mesh for the density of states, spin-polarised): 27 to 28 s each on 16 vCPUs (AMD EPYC).", "Of these, the runs added for the analysis of the shells (methods run: r²SCAN) used 7.2 vCPU-minutes.", "Of these, the runs added for the analysis of the band edges (methods run: r²SCAN) used 7.5 vCPU-minutes.", "A calculation may also rest on runs that weren't added for it."]}}